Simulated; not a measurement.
{"formula": "Cu2AuZn2", "space_group": "P4/mbm", "property": "orbital make-up of the electronic states", "method": {"name": "r²SCAN, with Löwdin's projections of the states", "program": "our DFT code", "known_error": "In our tests on 61 crystals, our DFT code and VASP agreed within 0.05 eV on a centre and 1 point on a share nine times in ten, but another choice of orbitals often changes a share by 10 to 60% of itself, and typically moves a centre by 0.1 eV, or by 0.3 for an early metal's d and 0.7 for a metal's p."}, "notes": ["Our DFT code projects the states on free atoms' orbitals, made orthogonal by Löwdin's method, and our own script averages over energy, so counts and shares are approximate.", "A shell's centre is the mean energy of the middle 80% of its filled states, over all its element's atoms, and its marks are the means around their 10% and 90% points. Its count includes its share of the bonds, so a formally empty shell has one too.", "In our tests against measurement (in arXiv:1505.05245 and arXiv:2007.11150), r²SCAN put the d states of Zn and Cd 1.6 to 3.2 eV too high.", "Energies are from the Fermi level, and states are counted down to −12 eV, or −17 for Zn 3d. A shell may have gaps between its marks, so its centre is a mean and needn't be a level. Weight in a distant band can pull a mark far out, and the centre too.", "Densities of states are of both spins, and are converged to about 5%, except beside narrow peaks and in dips. Those at the Fermi level are averaged over about 0.1 eV, so beside a steep edge they take in its tail.", "These states are calculated without spin–orbit coupling, which would split Au 5d."], "caution": "Some of these results are doubtful; see the notes after them.", "values": {"filled_shells": {"Cu 3d": {"electrons_per_atom": 9.8, "centre_eV": -3.3, "lower_mark_eV": -4.7, "upper_mark_eV": -2.5}, "Au 5d": {"electrons_per_atom": 9.8, "centre_eV": -4.76, "lower_mark_eV": -6.4, "upper_mark_eV": -2.9}, "Zn 3d": {"electrons_per_atom": 10.0, "centre_eV": -7.68, "lower_mark_eV": -8.1, "upper_mark_eV": -7.0}}, "states_at_the_fermi_level_per_eV_per_atom": 0.25, "mean_states_per_eV_per_atom_in_ranges_from_the_fermi_level": {"−1.5 to 0 eV": 0.3, "−0.3 to 0 eV": 0.27, "0 to 0.3 eV": 0.23, "0 to 1.5 eV": 0.19}, "shares_at_the_fermi_level_percent": {"Cu 3d": 10, "Au 5d": 7, "Zn 3d": 1, "the rest": 82}, "states_at_the_fermi_level_per_eV_per_atom_of_its_element": {"Cu 3d": 0.061, "Au 5d": 0.088, "Zn 3d": 0.006}}, "structure": {"cell": {"a": 6.98, "c": 2.799}, "sites": [["Cu", "4g", 0.126, 0.626, 0], ["Au", "2a", 0, 0, 0], ["Zn", "4h", 0.3303, 0.8303, 0.5]], "relaxed_in": "r²SCAN", "starting_structure": "a calculated one from the Alexandria database"}, "ground_state": {"method": "r²SCAN", "program": "our DFT code", "energy_above_hull_meV_per_atom": 67, "magnetic_order": "none"}, "notes_on_the_results": {"notes": ["Within 1.5 eV of the Fermi level the density of states, per eV and atom and averaged over about 0.1 eV, is highest (0.33) at −1.25 eV. Within 1.5 eV of the Fermi level it is lowest (0.13) at +0.95 eV.", "The rest of the states lies in shells that aren't named, such as most elements' outer s, or in no orbital, as between the atoms. At the Fermi level it is so large that the named shells are a poor description. Most metals' empty p shells aren't projected on, so their neighbours' counts and shares take in part of that weight.", "The remaining notes are on the crystal's structure and ground state.", "Another structure of this formula, one from Alexandria in space group C2/m, lies 57 meV per atom below the crystal."]}, "run_times": {"this_property": ["Our DFT code, r²SCAN single point with density of states (10 atoms, 325 k-points, 2,300-point k-mesh for the density of states): 31 s on 16 vCPUs (Intel Xeon)."]}}